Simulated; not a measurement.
{"formula": "AgSbCl6", "space_group": "P4_2/m", "property": "orbital make-up of the electronic states", "method": {"name": "r²SCAN+rVV10, with Löwdin's projections of the states", "program": "our DFT code", "known_error": "In our tests on 61 crystals, our DFT code and VASP agreed within 0.05 eV on a centre and 1 point on a share nine times in ten, but another choice of orbitals often changes a share by 10 to 60% of itself, and typically moves a centre by 0.1 eV, or by 0.3 for an early metal's d and 0.7 for a metal's p."}, "notes": ["Our DFT code projects the states on free atoms' orbitals, made orthogonal by Löwdin's method, and our own script averages over energy, so counts and shares are approximate.", "A shell's centre is the mean energy of the middle 80% of its filled states, over all its element's atoms, and its marks are the means around their 10% and 90% points. Its count includes its share of the bonds, so a formally empty shell has one too.", "Energies are from the valence-band top, and states are counted down to −12 eV, or −17 for Sb 5s, Sb 5p and Cl 3p. A shell may have gaps between its marks, so its centre is a mean and needn't be a level. Weight in a distant band can pull a mark far out, and the centre too.", "The shares of the highest filled and the lowest empty state are means over any states that are degenerate with them. Those within 0.3 eV can differ, since a flatter band nearby can outweigh that state.", "The rest of the states lies in shells that aren't named, such as most elements' outer s, or in no orbital, as between the atoms. Most metals' empty p shells aren't projected on, so their neighbours' counts and shares take in part of that weight.", "These states are calculated without spin–orbit coupling, which would split Sb 5p.", "The remaining notes are on the crystal's structure and ground state.", "r²SCAN+rVV10 puts Cu's and Ag's filled d levels too high, so such a compound's gap is typically 1 to 2 eV too narrow, and can close."], "values": {"filled_shells": {"Ag 4d": {"electrons_per_atom": 9.9, "centre_eV": -1.51, "lower_mark_eV": -3.0, "upper_mark_eV": -0.4}, "Sb 5s": {"electrons_per_atom": 1.3, "centre_eV": -10.95, "lower_mark_eV": -16.3, "upper_mark_eV": -8.8}, "Sb 5p": {"electrons_per_atom": 2.2, "centre_eV": null, "lower_mark_eV": null, "upper_mark_eV": -4.4}, "Cl 3p": {"electrons_per_atom": 5.4, "centre_eV": -2.48, "lower_mark_eV": -4.8, "upper_mark_eV": -0.9}}, "shares_within_0.3_eV_of_the_valence_band_top_percent": {"Cl 3p": 49, "Ag 4d": 49, "the rest": 1}, "shares_within_0.3_eV_of_the_conduction_band_bottom_percent": {"Cl 3p": 62, "Sb 5s": 33, "Ag 4d": 1, "the rest": 4}, "shares_of_the_highest_filled_state_percent": {"Cl 3p": 50, "Ag 4d": 49, "the rest": 1}, "shares_of_the_lowest_empty_state_percent": {"Cl 3p": 57, "Sb 5s": 33, "Ag 4d": 1, "the rest": 9}}, "structure": {"cell": {"a": 6.114, "c": 10.81}, "sites": [["Ag", "2e", 0, 0, 0.25], ["Sb", "2c", 0, 0.5, 0], ["Cl", "4j", 0.2385, 0.1928, 0], ["Cl", "8k", 0.2231, 0.6662, 0.1575]], "relaxed_in": "r²SCAN+rVV10", "starting_structure": "a calculated one, made by putting other elements into a structure from the Materials Project or the Crystallography Open Database and relaxing it with the learned potential PET-OMat"}, "ground_state": {"method": "r²SCAN+rVV10", "program": "our DFT code", "energy_above_hull_meV_per_atom": 0, "magnetic_order": "none"}, "notes_on_the_results": {"notes": ["Part of Sb 5p lies far down, among the s bands, which pull its lower mark down to −15.2 eV, and can pull its centre too, which comes out at −7.94 eV, so neither is given as a value."]}, "run_times": {"this_property": ["Our DFT code, r²SCAN+rVV10 single point with density of states (16 atoms, 48 k-points, 405-point k-mesh for the density of states): 30 s on 16 vCPUs (Intel Xeon)."]}}